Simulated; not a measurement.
{"formula": "Sr4FeRuO8", "space_group": "Cmmm", "property": "band gap", "method": {"name": "HSE06, without phonons or spin–orbit coupling", "program": "dft", "known_error": "In our tests on 44 magnetic insulators of 3d metals, HSE06 missed the measured gap, mostly an edge of absorption, by 0.7 eV on average, and was usually too wide."}, "notes": ["Whether the gap is direct is judged in the zone of the magnetic cell, which is twice as large as the crystal's primitive cell and folds its bands.", "An atomic sphere holds only a third to three quarters of a 4d or 5d ion's spin.", "The remaining notes are on the crystal's structure and ground state.", "r²SCAN+U can choose the wrong magnetic order, or give one to a crystal that really has none."], "caution": "Some of these results are doubtful; see the notes after them.", "structure": {"cell": {"a": 5.532, "b": 12.564, "c": 5.535}, "sites": [["Sr", "4i", 0, 0.3545, 0], ["Sr", "4j", 0, 0.1439, 0.5], ["Fe", "2a", 0, 0, 0], ["Ru", "2c", 0.5, 0, 0.5], ["O", "4i", 0, 0.161, 0], ["O", "4j", 0, 0.3412, 0.5], ["O", "8o", 0.2532, 0, 0.2551]], "relaxed_in": "r²SCAN+U (U = 2.5 eV on Fe)", "starting_structure": "a calculated one from the Materials Project"}, "values": {"band_gap_eV": 2.05, "gap_type": "indirect, but nearly direct", "least_direct_gap_eV": 2.07, "sizes_of_the_largest_moments_within_atomic_spheres_μB": {"Fe": 3.97, "Ru": 1.6, "O": 0.18}}, "ground_state": {"method": "r²SCAN+U", "program": "dft", "energy_above_hull_meV_per_atom": 0, "band_gap_eV": 1.14, "magnetic_order": "antiferromagnetic"}, "notes_on_the_results": {"notes": ["HSE06 can hold up moments and open a false gap in a compound of a 4d or 5d metal that is really a metal, as many ruthenates and molybdates are.", "The remaining notes are on the crystal's structure and ground state.", "In its magnetic order, a distortion shifts atoms by up to 0.02 Å, which is averaged out in the structure that is given.", "The ground state leaves out spin–orbit coupling, which is strong on Ru, and can change or remove the moments, and with them the order and any gap."]}, "run_times": {"this_property": ["HSE06 single point with band energies (28 atoms, 18 k-points, bands at 7 k-points, spin-polarised): 2.3 min on 16 vCPUs (AMD EPYC)."]}}